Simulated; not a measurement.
{"formula": "MgNi6Al3", "space_group": "P2_1/m", "property": "orbital make-up of the electronic states", "method": {"name": "r²SCAN, with Löwdin's projections of the states", "program": "our DFT code", "known_error": "In our tests on 61 crystals, our DFT code and VASP agreed within 0.05 eV on a centre and 1 point on a share nine times in ten, but another choice of orbitals often changes a share by 10 to 60% of itself, and typically moves a centre by 0.1 eV, or by 0.3 for an early metal's d and 0.7 for a metal's p."}, "notes": ["Our DFT code projects the states on free atoms' orbitals, made orthogonal by Löwdin's method, and our own script averages over energy, so counts and shares are approximate.", "A shell's centre is the mean energy of the middle 80% of its filled states, over all its element's atoms, and its marks are the means around their 10% and 90% points. Its count includes its share of the bonds, so a formally empty shell has one too.", "Energies are from the Fermi level, and states are counted down to −12 eV, or −17 for Al 3p. A shell may have gaps between its marks, so its centre is a mean and needn't be a level. Weight in a distant band can pull a mark far out, and the centre too.", "Densities of states are of both spins, and are converged to about 5%, except beside narrow peaks and in dips. Those at the Fermi level are averaged over about 0.1 eV, so beside a steep edge they take in its tail.", "The rest of the states lies in shells that aren't named, such as most elements' outer s, or in no orbital, as between the atoms. Most metals' empty p shells aren't projected on, so their neighbours' counts and shares take in part of that weight."], "structure": {"cell": {"a": 7.494, "b": 3.823, "c": 8.299, "beta": 97.66}, "sites": [["Mg", "2e", 0.0568, 0.25, 0.3906], ["Ni", "2e", 0.1627, 0.25, 0.7232], ["Ni", "2e", 0.3705, 0.25, 0.3063], ["Ni", "2e", 0.542, 0.25, 0.8988], ["Ni", "2e", 0.7298, 0.25, 0.4917], ["Ni", "2e", 0.846, 0.25, 0.7961], ["Ni", "2e", 0.9412, 0.25, 0.0881], ["Al", "2e", 0.2458, 0.25, 0.0242], ["Al", "2e", 0.4474, 0.25, 0.6043], ["Al", "2e", 0.654, 0.25, 0.1925]], "relaxed_in": "r²SCAN", "starting_structure": "a calculated one from the Alexandria database"}, "values": {"filled_shells": {"Ni 3d": {"electrons_per_atom": 9.0, "centre_eV": -2.09, "lower_mark_eV": -3.7, "upper_mark_eV": -0.8}, "Al 3p": {"electrons_per_atom": 2.5, "centre_eV": -4.42, "lower_mark_eV": -8.1, "upper_mark_eV": -1.3}}, "states_at_the_fermi_level_per_eV_per_atom": 0.52, "mean_states_per_eV_per_atom_in_ranges_from_the_fermi_level": {"−1.5 to 0 eV": 1.12, "−0.3 to 0 eV": 0.5, "0 to 0.3 eV": 0.49, "0 to 1.5 eV": 0.37}, "shares_at_the_fermi_level_percent": {"Ni 3d": 71, "Al 3p": 16, "the rest": 13}, "states_at_the_fermi_level_per_eV_per_atom_of_its_element": {"Ni 3d": 0.61, "Al 3p": 0.28}}, "ground_state": {"method": "r²SCAN", "program": "our DFT code", "energy_above_hull_meV_per_atom": 39, "magnetic_order": "none"}, "notes_on_the_results": {"notes": ["Within 1.5 eV of the Fermi level the density of states, per eV and atom and averaged over about 0.1 eV, is highest (2.16) at the lower end of that range. Within 1.5 eV of the Fermi level it is lowest (0.23) at the upper end of that range."]}, "run_times": {"this_property": ["Our DFT code, r²SCAN single point with density of states (20 atoms, 225 k-points, 1,224-point k-mesh for the density of states): 1.8 min on 16 vCPUs (Intel Xeon)."]}}